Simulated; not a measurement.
{"formula": "Ca5Bi2Sb2", "space_group": "Cmce", "property": "Bader charges", "method": {"name": "r²SCAN+rVV10, with Bader's analysis of the density", "program": "our DFT code", "known_error": "In our tests on over 100 crystals, our DFT code's and VASP's mean charges of an element differed by 0.01 e in the median, and by about 0.3 e at most, in perchlorates, where our DFT code's match a calculation with all the electrons."}, "notes": ["A Bader charge is not an oxidation state: in a salt it's usually smaller, and in an alloy it also counts how the atoms share the space.", "Our own script averages the atoms' charges, and gives any maximum of the density on a bond between two like atoms of a non-metal or metalloid to those atoms.", "Electrons between the atoms, as in an electride, count as an atom's unless the density has a maximum there.", "The values leave out spin–orbit coupling."], "values": {"mean_charges_e": {"Ca": 1.38, "Bi": -1.96, "Sb": -1.49}, "mean_basin_volumes_Å3": {"Ca": 15.7, "Bi": 53.8, "Sb": 46.4}}, "structure": {"cell": {"a": 16.3, "b": 8.271, "c": 8.281}, "sites": [["Ca", "4a", 0, 0, 0], ["Ca", "16g", 0.1436, 0.1679, 0.334], ["Bi", "8d", 0.2003, 0, 0], ["Sb", "8f", 0, 0.1235, 0.6239]], "relaxed_in": "r²SCAN+rVV10", "starting_structure": "a calculated one from the Alexandria database"}, "ground_state": {"method": "r²SCAN+rVV10", "program": "our DFT code", "energy_above_hull_meV_per_atom": 13, "magnetic_order": "none"}, "notes_on_the_results": {"notes": ["The remaining notes are on the crystal's structure and ground state.", "Spin–orbit coupling takes the ground state's density of states at the Fermi level from 0.22 to 0.30 per eV per atom."]}, "run_times": {"this_property": ["Our DFT code, r²SCAN+rVV10 single point with Bader charges (18 atoms, 180 k-points): 22 s on 16 vCPUs (AMD EPYC)."]}}